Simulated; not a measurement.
{"formula": "YP5O14", "space_group": "C2/c", "property": "point defect", "of": {"defect": "La on Y's site", "site": ["Y", "4e", 0, 0.4684, 0.25]}, "method": {"name": "r²SCAN supercell at one k-point, searched from several starting structures in PBEsol, corrected for its size, and set against HSE06's band edges", "program": "VASP 6.6.1, with our DFT code for the band edges and the permittivity, and pydefect 0.10.1 for the correction"}, "notes": ["An electron that might trap itself beside it wasn't sought. This La has its usual valence at a charge of 0, so at −2 the last electrons may be trapped on the host's atoms beside it. Only the nearest neighbours are listed, so longer bonds may be left out.", "The remaining notes are on the crystal's structure and ground state.", "The gap in r²SCAN is typically 20 to 30% too narrow, by our tests."], "caution": "Some of these results are doubtful; see the notes after them.", "structure": {"cell": {"a": 12.919, "b": 12.791, "c": 12.467, "beta": 91.43}, "sites": [["Y", "4e", 0, 0.0201, 0.25], ["Y", "4e", 0, 0.4684, 0.25], ["P", "8f", 0.0239, 0.3486, 0.5336], ["P", "8f", 0.146, 0.034, 0.9996], ["P", "8f", 0.1488, 0.1683, 0.6029], ["P", "8f", 0.1779, 0.2483, 0.2605], ["P", "8f", 0.1823, 0.3632, 0.8906], ["O", "8f", 0.0239, 0.3983, 0.4273], ["O", "8f", 0.0602, 0.4028, 0.6327], ["O", "8f", 0.0769, 0.0655, 0.087], ["O", "8f", 0.0855, 0.2393, 0.5223], ["O", "8f", 0.0899, 0.1287, 0.693], ["O", "8f", 0.0918, 0.3019, 0.9437], ["O", "8f", 0.113, 0.038, 0.8863], ["O", "8f", 0.1161, 0.1549, 0.2844], ["O", "8f", 0.1291, 0.3491, 0.2322], ["O", "8f", 0.1527, 0.4516, 0.8219], ["O", "8f", 0.1935, 0.0822, 0.5273], ["O", "8f", 0.2419, 0.2731, 0.8348], ["O", "8f", 0.2441, 0.2375, 0.636], ["O", "8f", 0.2496, 0.3966, 0.9916]], "relaxed_in": "r²SCAN", "starting_structure": "a calculated one from the Materials Project"}, "values": {"stable_charges": null, "transition_levels": null, "formation_energy_with_fermi_level_at_valence_band_top_eV": null, "formation_energy_with_fermi_level_in_mid_gap_eV": null}, "ground_state": {"method": "r²SCAN", "program": "our DFT code", "energy_above_hull_meV_per_atom": 0, "magnetic_order": "none"}, "notes_on_the_results": {"notes": ["Charges from +2 to −2 were calculated, in a supercell of 80 atoms whose images lie 9.1 Å apart. There, at one mean-value k-point, away from Γ, VASP relaxed 18 defect structures with PBEsol, and then, with r²SCAN, the best at each charge that the defect held. A relaxation stops, often at its first step in the second functional, once it is predicted to gain under 4 meV more in the first or 8 meV in the second, and that gain is counted. One that runs out of steps may have up to 50 meV left. The size correction (after Kumagai and Oba) uses a static permittivity of 5.6 to 6.1 by axis. Of two sites it is on the one that is lowest at a charge of 0, by 0.04 eV in PBEsol. Its other charges were started only there, and on another site its levels may differ.", "The band edges are HSE06's, by our DFT code, 7.5 eV apart. Aligned by the mean electrostatic potential, HSE06's valence-band top lies 0.85 eV below r²SCAN's, and its conduction-band bottom 0.41 eV above r²SCAN's, whose gap is 6.24 eV with the supercell's settings. Unless it is said below, a deep level stays put while those edges move, so its depth changes by that edge's shift.", "The defect's levels aren't settled, since at a charge of +2 the whole cell rearranged. Started from the same rearrangement, the perfect supercell gains nothing that matters in PBEsol, so the rearrangement is the defect's own, and reaches too far for this cell.", "The study goes on without counting those runs of the defect, so none of the numbers below is settled. That leaves no calculated state at a charge of +2, though one there may be stable. It may lie far lower, so any formation energy below may be far too high, and any charge beyond those that were calculated is a guess. As the Fermi level rises through the gap, the defect's charge goes from +1 to 0, then −2. (+1/0) lies 1.04 eV above the valence-band top and 6.46 eV below the conduction-band bottom: its hole traps itself on a pair of O that were 2.57 Å apart. That comes from the closed shell's own orbital, counted from the band edge, which avoids the self-interaction that spreads such a carrier. This level moves with that edge, so HSE06's shift is no part of its depth. This study doesn't try the perfect crystal, which may trap a hole as deeply by itself. (0/−2) lies 5.70 eV above the valence-band top and 1.79 eV below the conduction-band bottom. It takes more than one electron at once (negative U), and there the charge −1 lies 0.54 eV higher.", "At a charge of 0, it has 8 O at 2.35 to 2.49 Å, where Y had 8 O at 2.28 to 2.40 Å. At a charge of −2, it has 8 O at 2.36 to 2.60 Å, where Y had 8 O at 2.28 to 2.40 Å, and 3 O atoms have moved 0.7 to 0.9 Å off their sites. At a charge of +1 the defect has the trapped hole. It is shared by two O, which close from 2.57 to 2.35 Å and hold 59% and 33% of its orbital.", "Formation energy, not settled: 0.32 eV with the Fermi level in mid-gap (−0.72 eV at the valence-band top and −3.26 eV at the conduction-band bottom), under the conditions of growth that favour the defect most, with chemical potentials, counted from the elements at 0 K, of −8.17 eV for La and −8.08 eV for Y, in equilibrium with solid LaP₅O₁₄ from the Materials Project. Where the energy is below zero, the defect would form until it had moved the Fermi level.", "At a charge of +1 the defect can capture an electron from the conduction-band bottom, which frees 6.46 eV. Its luminescence isn't settled, since its levels aren't, so these numbers are only for information. The atoms then move, by 4.0 amu^½ Å in mass-weighted distance, and give 1.55 eV to phonons, so the emission peaks at 4.90 eV. Of that relaxation, 0.38 eV is the correction for the cell's size, mostly for the ions' polarisation beyond it. The motion and its forces are only those within the cell. By the forces that set off that motion, the phonons' mean energy is 81 meV, and so the Huang–Rhys factor is 19. That makes the band 0.84 eV wide at half its height in the cold, and 0.87 eV at 300 K. The two states' parabolas cross 3.9 eV up, which is the classical barrier to capture without light. Any error in HSE06's gap passes into these energies.", "At a charge of +2 at least one starting structure didn't settle, or rearranged the whole cell, and is left out. Where La has a partly filled d or f shell, its levels are less sure, since r²SCAN misplaces such a shell.", "These further numbers aren't settled. A state at a charge of +2 isn't counted, since the whole cell rearranged. If it is counted, then by r²SCAN's own states, at +2, 0, −1 and −2, without the trapped one, (+2/0) lies 0.40 eV above the valence-band top."], "on_the_method": {"known_error": "This sort of defect wasn't checked systematically, but donors' levels deeper than 0.1 eV were 0.4 eV from measured ones on average, and anion vacancies' 0.6 eV; formation energies were 0.5 eV off for Schottky and Frenkel pairs, nearly all in halides, and a like calculation of neutral oxygen vacancies was 0.8 eV off."}}, "run_times": {"this_property": ["Our DFT code, r²SCAN single point (80 atoms, 12 k-points): 15 s on 16 vCPUs (AMD EPYC).", "Our DFT code, HSE06 single point with band energies (80 atoms, 9 k-points, bands at 1 k-point): 5.8 min on 32 vCPUs (AMD EPYC).", "Our DFT code, r²SCAN single point with band energies (80 atoms, 30 k-points, bands at 4 k-points): 22 s on 16 vCPUs (AMD EPYC).", "Our DFT code, r²SCAN DFPT Γ-point phonons, permittivity and Born charges with their ground state (80 atoms, 12 k-points, further k-points of its own for the field's response): 7.9 min on 16 vCPUs (AMD EPYC).", "pydefect, finite-size charge corrections, 21 runs: 2 to 4 s each on 4 vCPUs, summing to 51 s.", "Its runs, timed or not, include those on the perfect crystal, and any on an element, but not those behind its hull of competing phases."]}}